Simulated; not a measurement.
{"formula": "PdGe2", "space_group": "Fm-3m", "property": "relaxed structure and formation energy", "method": {"name": "r²SCAN", "program": "dft", "known_error": "On alloys and other crystals with few anions or none in our tests, it missed measured formation enthalpies by 0.05 eV per atom and volumes by 1.5% on average. Its competing phases and elements may have used one too. Put on one zero, their energies agreed within 0.13 meV per atom in nine of ten, but about one magnetic run in fifty ended in another state."}, "notes": ["A learned potential took the relaxation's first steps, and DFT finished it. No distortion of lower symmetry was looked for, except any that an order of spins or orbitals brings, so the crystal may be unstable against one.", "The hull is built from a list of measured and predicted phases of these elements, in the same method. Most of those were relaxed by a learned potential and then loosely by DFT, which in a few left the potential's cell as it was.", "In our tests the cohesive energies of 22 transition metals missed by 0.4 eV per atom on average, and a compound carries its elements' errors in proportion.", "The states at the Fermi level are averaged over about 0.1 eV.", "The formation energy is relative to fcc Pd (ferromagnetic in r²SCAN, unlike the real metal; the moments lower it by about 10 meV per atom) and diamond Ge."], "values": {"formation_energy_eV_per_atom": -0.129, "energy_above_hull_meV_per_atom": 150, "cohesive_energy_eV_per_atom": 4.08, "band_gap_eV": 0.0, "states_at_fermi_level_per_eV_per_atom": 0.34, "unenhanced_sommerfeld_coefficient_mJ_per_K2_per_mol_of_atoms": 0.8, "density_g_per_cm3": 7.69, "volume_Å3_per_atom": 18.11, "magnetic_order": "none", "dimensions_of_bonding": 3, "is_polar": false, "nearest_neighbours_Å": {"Pd–Ge": 2.6}, "neighbours": {"Pd": "8 Ge at 2.60 Å [cube]", "Ge": "4 Pd at 2.60 Å and 6 Ge at 3.01 Å"}, "lowest_mixture_of_other_formulas": [{"formula": "PdGe", "space_group": "Pnma", "share_of_atoms": 0.667, "formation_energy_eV_per_atom": -0.418, "structure_is_from": "the Materials Project"}, {"formula": "Ge", "share_of_atoms": 0.333}], "energy_above_that_mixture_meV_per_atom": 150}, "structure": {"cell": {"a": 6.012}, "sites": [["Pd", "4a", 0, 0, 0], ["Ge", "8c", 0.25, 0.25, 0.25]], "relaxed_in": "r²SCAN", "before_relaxation": {"source": "a guess, made by putting other elements into a known structure and scaling its cell", "space_group": "Fm-3m", "cell": {"a": 6.08}, "sites": [["Pd", "4a", 0, 0, 0], ["Ge", "8c", 0.25, 0.25, 0.25]]}}, "notes_on_the_results": {"notes": ["Another structure of this formula, one built by analogy with a form of PtGe₂, in space group Pnnm, lies 45 meV per atom below the crystal. That structure has a formation energy of −0.174 eV per atom and 17.6 Å³ per atom, and is listed with 6 atoms in its primitive cell. On its own mesh of k-points, that structure's gap is zero in r²SCAN.", "No lower state came from starting with parallel spins."]}, "run_times": {"relaxation_and_ground_state": ["The learned potential PET-MAD, first guess at the structure, which DFT may not use (3 atoms): 9 s on 4 vCPUs (AMD EPYC).", "r²SCAN single point, 4 runs (3 atoms): from 3 s (6×6×6 k-mesh, spin-polarised) to 5 s (8×8×8 k-mesh, spin-polarised, light settings) on 4 vCPUs, summing to 16 s.", "r²SCAN relaxation, 2 runs (3 atoms): 3 s (9×9×9 k-mesh, 2 steps) and 7 s (16×16×16 k-mesh, 5 steps) on 4 vCPUs (AMD EPYC).", "r²SCAN single point with band energies (3 atoms, 9×9×9 k-mesh, bands at 145 k-points): 6 s on 4 vCPUs (Intel Xeon).", "Together these used 2.7 vCPU-minutes."]}}